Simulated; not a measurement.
{"material": "amorphous In₆₈Ge₁₉Zn₁₃ oxide", "nominal_atomic_percent": {"Ge": 7.51, "In": 26.88, "O": 60.47, "Zn": 5.14}, "how_its_cells_were_made": "The learned potential PET-MAD-S 1.6 cooled 6 melts of about 98 atoms (starting temperature 3000 to 3500 K) at 67 to 77 K/ps, with its pressure corrected to DFT's, to 45% of their starting temperature, and then to 300 K in a few ps. VASP, in r²SCAN+rVV10 without spin, then relaxed each glass's atoms and volume at 0 K. Springs kept the hot anions from pairing. So fast a quench leaves more disorder than a real glass has, and the composition may really crystallise or unmix.", "cells": 6, "density": {"method": "The volume that VASP's r²SCAN+rVV10 gave after the learned potential's quench.", "known_error": "It was 4% from the measured density (root mean square) in 45 oxide glasses and dense films.", "g_per_cm3": 6.34}, "thermal_conductivity": {"method": "Calculated by the harmonic theory of Allen and Feldman, in r²SCAN+rVV10 without spin, by our plane-wave PAW DFT code. That relaxed each cell's atoms again at its volume, to 0.003 eV/Å, and found its force constants by perturbation theory, at 500 eV and Γ. They were interpolated to 4×4×4 wavevectors, with the long-ranged forces of the Born charges. A mode's diffusivity sums its couplings to the others by the heat flux, and we gave that sum's delta function a Gaussian's standard deviation of 0.96 to 1 meV, which is four spacings of the lower half of the modes. The modes have Bose–Einstein statistics, and the structure is frozen at every temperature. Anharmonicity, the long free paths of sound waves, any electrons' heat and a film's interfaces are left out.", "known_error": "It usually reads low, and it failed its check on films. For about 55 bulk oxide glasses at room temperature, it gave a median 0.8 of the measured value, and 0.65 to 1.1 for eight in ten. About a quarter of those were measured as diffusivities, which we multiplied by our own heat capacities. For 19 oxide and nitride films the median was 0.8 too, but that range was 0.5 to 1.6, and it predicted the changes between one laboratory's films no better than assuming none. In–Zn and In–Ga–Zn oxides read 0.45 to 0.75, and no oxide of Hf or Zr could be checked. Other temperatures are nearly unchecked, and the cold values can be much lower still, as Si₃N₄'s was at 100 K.", "numerical_tests": "In tests on three to fourteen oxide cells each, other k-points, a higher cutoff or HSE06 moved the value at 300 K by under 2%. Twice the atoms moved Al₂O₃'s by 2%, and SiO₂'s by −1 ± 8%. VASP's force constants, with our own sum, agreed within 3% in two cells.", "at_300_k_w_per_m_k": 0.738, "its_standard_error_over_the_cells": 0.01, "by_cell_at_300_k_w_per_m_k": {"1": 0.687, "2": 0.722, "3": 0.754, "4": 0.755, "5": 0.739, "6": 0.773}, "thermal_diffusivity_at_300_k_mm2_per_s": 0.297, "by_temperature_w_per_m_k": {"100 K": 0.434, "150 K": 0.558, "200 K": 0.642, "250 K": 0.699, "300 K": 0.738, "400 K": 0.786, "500 K": 0.812, "600 K": 0.827}}, "minimum_thermal_conductivity": {"method": "Cahill and Pohl's formula, for comparison, with the speeds of sound from Voigt's averages of VASP's r²SCAN+rVV10 elastic constants. For those a learned potential proposed how the ions follow a strain.", "known_error": "For about 75 oxides and nitrides, the value at 300 K was a median 1.0 times the measured one, and 0.7 to 1.6 for eight in ten. Such cells' Young's moduli average about a fifth under the measured ones, so the speeds are probably a tenth low.", "longitudinal_and_transverse_speeds_km_per_s": [4.95, 2.43], "at_300_k_w_per_m_k": 0.89, "at_high_temperature_w_per_m_k": 0.99}, "thermodynamics": {"method": "Our harmonic sums over the same r²SCAN+rVV10 modes of our DFT code, at constant volume.", "known_error": "They weren't checked against measurements. They leave out anharmonicity, expansion, the glass transition and the configurational entropy.", "heat_capacity_j_per_g_k": {"100 K": 0.179, "150 K": 0.257, "200 K": 0.316, "250 K": 0.36, "300 K": 0.392, "400 K": 0.433, "500 K": 0.456, "600 K": 0.469}, "vibrational_entropy_at_300_k_j_per_k_and_mole_of_atoms": 21.9, "zero_point_energy_mev_per_atom": 63.8}, "vibrations": {"method": "Our sums over the same harmonic r²SCAN+rVV10 modes and Allen–Feldman diffusivities of our DFT code, with the cells pooled. A participation ratio is 1 where all atoms share a mode's energy equally.", "known_error": "They weren't checked against measurements. In four cells of various glasses, VASP's wavenumbers agreed within about 5 cm⁻¹ (root mean square). So small a cell describes the lowest band poorly, and overstates a localised mode's participation ratio.", "columns": ["per cent of the modes", "their mean diffusivity in mm²/s", "per cent of the conductivity at 300 K", "their mean participation ratio at Γ", "per cent of the infrared intensity at Γ, by the Born charges of every cell"], "by_wavenumber_per_cm": {"0 to 50": [2.1, 0.751, 6.9, 0.23, 0.4], "50 to 100": [9.5, 0.465, 19.0, 0.29, 1.5], "100 to 150": [12.0, 0.398, 20.2, 0.33, 2.1], "150 to 200": [9.9, 0.36, 14.6, 0.39, 5.0], "200 to 250": [9.0, 0.259, 9.2, 0.38, 6.0], "250 to 300": [7.2, 0.186, 5.0, 0.34, 6.8], "300 to 350": [6.1, 0.176, 3.9, 0.26, 8.4], "350 to 400": [5.8, 0.184, 3.5, 0.24, 10.4], "400 to 450": [6.0, 0.23, 4.2, 0.25, 13.9], "450 to 500": [6.4, 0.246, 4.5, 0.25, 13.8], "500 to 550": [5.8, 0.235, 3.6, 0.24, 7.2], "550 to 600": [5.3, 0.199, 2.5, 0.19, 6.1], "600 to 650": [4.3, 0.148, 1.4, 0.15, 4.6], "650 to 700": [3.7, 0.105, 0.7, 0.1, 4.2], "700 to 750": [2.7, 0.093, 0.4, 0.08, 4.1], "750 to 800": [2.5, 0.06, 0.2, 0.06, 3.5], "800 to 850": [1.4, 0.028, 0.1, 0.03, 1.4], "850 to 900": [0.2, 0.029, 0.0, 0.02, 0.4], "900 to 950": [0.1, 0.008, 0.0, 0.01, 0.2]}}, "dielectric_response": {"method": "Perturbation theory in r²SCAN+rVV10 by our DFT code, on a shifted 2×2×2 mesh, with the ions' part from the harmonic modes at Γ. One soft mode can dominate that part in a cell, so these are medians over every cell.", "known_error": "These weren't themselves checked against measurements. In 356 oxide cells both constants were a median 2% above those of a method in VASP, whose static constant erred by about 25% against measured oxides. That one was 1.6 to 1.8 times too high for five of nine films with much La or Zr, and only 0.4 to 0.6 of the four highest measured constants, those of Nb₂O₅, SrTa₂O₆, LaLuO₃ and a bismuth borate.", "electronic_dielectric_constant": 4.23, "static_dielectric_constant": 15.2, "mean_born_charges_e": {"Ge": 3.45, "In": 3.27, "O": -2.06, "Zn": 2.18}}, "run_times": ["r²SCAN+rVV10 relaxation, perturbation theory with a field and Allen–Feldman sums in our DFT code, 6 runs (96 to 104 atoms): 620 to 1,130 s each on 16 vCPUs (AMD EPYC)."]}